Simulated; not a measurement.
{"formula": "Ba3Zr2O7", "space_group": "I4/mmm", "property": "surface energy and band edges", "of": {"face": "(1 1 2)", "termination": "Ba (out of BaO), with O (out of BaO) at 0.69 Å and 2 O at 0.92 Å beneath it as cut"}, "method": {"name": "r²SCAN on a slab, with HSE06 for the band edges that are marked so", "program": "dft", "known_error": "In our tests on ten faces, ionisation energies were on average 0.4 eV off in HSE06 and 0.8 in r²SCAN, and up to 1.1 and 1.7 too low (MgO), and seven faces' affinities 0.3 and 0.4 eV off on average, and up to 0.9 and 1.2; the surface energy is untested."}, "notes": ["The band edges are the crystal's own, and leave out the face's states in the gap.", "The cut isn't flat, but goes round some atoms.", "The cut breaks 26.7 Ba–O (2.88 to 2.98 Å) and 5.9 Zr–O (2.10 Å) bonds per nm², for the two new faces together.", "The slab is bare and stoichiometric. A learned potential (PET-OMat) chose its cut and starting positions, from which r²SCAN relaxed it, with its middle held. A reconstruction may have been missed.", "The remaining notes are on the crystal's structure and ground state.", "The gap in r²SCAN is typically 20 to 30% too narrow, by our tests."], "caution": "Some of these results are doubtful; see the notes after them.", "structure": {"cell": {"a": 4.204, "c": 21.853}, "sites": [["Ba", "2a", 0, 0, 0], ["Ba", "4e", 0, 0, 0.186], ["Zr", "4e", 0, 0, 0.4027], ["O", "2b", 0, 0, 0.5], ["O", "4e", 0, 0, 0.307], ["O", "8g", 0, 0.5, 0.0962]], "relaxed_in": "r²SCAN", "starting_structure": "a calculated one from the Materials Project", "slab": {"atoms": 72, "thickness_A": 17.2, "surface_cell": {"a": 5.94, "b": 11.32, "gamma": 90.0}}}, "values": {"surface_energy_J_per_m2": 1.4, "ionisation_energy_eV": 4.26, "electron_affinity_eV": 0.54, "ionisation_energy_hse06_eV": 4.9, "electron_affinity_hse06_eV": 0.21, "gap_at_face_eV": 3.43, "empty_surface_states_below_conduction_bottom_eV": 0.29, "tensile_surface_stress_averaged_over_directions_N_per_m": 1.0, "outer_atoms_move_out_from_slab_middle_A": {"Ba": -0.33}}, "ground_state": {"method": "r²SCAN", "program": "dft", "energy_above_hull_meV_per_atom": 0, "magnetic_order": "none"}, "notes_on_the_results": {"notes": ["The lowest of the face's empty states lies only 0.83 eV under the vacuum level, and so may reach well outside the face."]}, "run_times": {"this_property": ["The learned potential PET-OMat, first guess at the structure, which DFT may not use (12 atoms): 9 s on 4 vCPUs (AMD EPYC).", "The learned potential PET-OMat, screening and relaxations of candidate slabs, 3 runs (at most 128 atoms): from 72 s (1 face) to 5.2 min (14 faces) on 16 vCPUs (AMD EPYC), summing to 8.2 min.", "r²SCAN relaxation in a fixed cell, 2 runs (16 k-points, cell with vacuum): 8 s (12 atoms, 4 steps) and 13 s (24 atoms, 3 steps) on 4 vCPUs (AMD EPYC).", "r²SCAN relaxation in a fixed cell, 4 runs (cell with vacuum): from 20 s (48 atoms, 6 k-points, 7 steps) to 56 s (96 atoms, 4 k-points, 10 steps) on 16 vCPUs (AMD EPYC), summing to 2.6 min.", "r²SCAN single point, 7 runs: from 6 s (12 atoms, 9 k-points, cell with vacuum) to 31 s (60 atoms, 3 k-points, cell with vacuum) on 4 vCPUs (AMD EPYC), summing to 85 s.", "r²SCAN single point, 5 runs (cell with vacuum): from 13 s (48 atoms, 6 k-points) to 44 s (72 atoms, 8 k-points) on 16 vCPUs (AMD EPYC), summing to 2.0 min.", "r²SCAN single point with band energies, 3 runs (cell with vacuum): from 11 s (24 atoms, 25 k-points, bands at 23 k-points) to 77 s (72 atoms, 8 k-points, bands at 18 k-points) on 16 vCPUs (AMD EPYC), summing to 2.6 min.", "r²SCAN single point with band energies, 2 runs (12 atoms, bands at 1 k-point): 5 s (25 k-points) and 5 s (49 k-points) on 4 vCPUs (AMD EPYC).", "HSE06 single point with band energies (12 atoms, 25 k-points, bands at 5 k-points): 13 s on 16 vCPUs (AMD EPYC).", "HSE06 single point, 3 runs (cell with vacuum): from 19 s (12 atoms, 9 k-points) to 27 min (48 atoms, 6 k-points) on 16 vCPUs (AMD EPYC), summing to 38 min.", "Together these used 14 vCPU-hours.", "These runs were for 3 cuts of its faces together."]}}